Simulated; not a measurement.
{"formula": "Ca2Pt6P", "space_group": "C2/m", "property": "optical response and colour of a metal", "method": {"name": "r²SCAN", "program": "dft", "known_error": "In our tests on 21 metals, its reflectance near 633 nm missed the measured one by 4 percentage points in the median, but by 19 to 28 in copper, TiN and AuAl₂, and in an earlier test by 38 in VN."}, "notes": ["The spectrum is that of independent particles, without local fields or spin–orbit coupling. The free electrons' damping isn't calculated, but taken as 0.1 eV. The transitions between bands are smeared by 0.1 eV, and their lifetimes, which would smooth peaks and dips, are left out.", "A reflectance is a flat surface's at normal incidence, and the colour is that of its mirror reflection in daylight. They and ε are means over polarisations. The film is free-standing and has that mean ε, and the sunlight is AM1.5G. The sphere is far smaller than the wavelength, and a value for a range is a mean over photon energy.", "The lowest plasmon is taken as the first energy at which ε₁ rises through zero with an ε₂ under 2, or under 5 if that zero is sharp."], "structure": {"cell": {"a": 9.698, "b": 5.589, "c": 5.993, "beta": 105.12}, "sites": [["Ca", "4i", 0.3608, 0, 0.1548], ["Pt", "4i", 0.1175, 0, 0.7031], ["Pt", "8j", 0.1372, 0.2535, 0.3008], ["P", "2a", 0, 0, 0]], "relaxed_in": "r²SCAN", "starting_structure": "a calculated one from the Alexandria database"}, "values": {"unscreened_plasma_energy_of_free_electrons_eV": 4.1, "least_unscreened_plasma_energy_over_polarisations_eV": 3.51, "polarisation_of_plasmon_and_onset": "in the direction in which the crystal conducts best", "lowest_plasmon_eV": null, "interband_onset_eV": null, "reflectance_percent": {"450 nm": 50, "550 nm": 56, "633 nm": 62, "650 nm": 63}, "permittivity_at_633_nm": {"ε1": -7.3, "ε2": 19}, "interband_ε2": {"0.5 eV": 40, "0.75 eV": 43, "1 eV": 35, "1.25 eV": 40, "1.5 eV": 35, "2 eV": 18, "3 eV": 13, "5 eV": 6.4}, "plasmonic_quality_−ε1/ε2_at_633_nm": 0.38, "colour_CIELAB": {"L*": 80, "a*": 3, "b*": 6, "C*": 7}, "sunlight_absorbed_by_an_opaque_piece_percent": 40, "daylight_through_a_10_nm_film_percent": 27, "width_of_hyperbolic_range_eV": 0.0, "absorption_of_a_small_sphere_in_water_um2_per_um3": {"400 to 700 nm": 17, "700 to 1350 nm": 3.9}, "mean_interband_ε2_from_800_to_2500_nm": 39}, "ground_state": {"method": "r²SCAN", "program": "dft", "energy_above_hull_meV_per_atom": 61, "magnetic_order": "none"}, "notes_on_the_results": {"notes": ["The free electrons' plasma energy is 4.10 eV (4.9 at 47° from a, 3.8 at 32° from c and 3.5 along b). The plasmon is given for light polarised in the direction in which the crystal conducts best. That polarisation's ε₁ first rises through zero at 5.78 eV, but with an ε₂ of 5.2 that is too damped to count as a plasmon. That polarisation has no plasmon up to 24 eV.", "For light polarised in the direction in which the crystal conducts best, the ε₂ of the transitions between bands is already over 1 at 0.3 eV, the lowest energy that is looked at, so no onset is given.", "At 633 nm, by axis, ε is −12 + 18i nearly perpendicular to the bc plane, −7.8 + 20i at 6° from c and −1.5 + 20i along b. Depending on the polarisation, the reflectance runs from 55 to 68%, a contrast of 13 points.", "The absorption of a small sphere of it in water has no strong, clear peak between 0.5 and 5 eV, but rises to 67 μm² per μm³ by 5 eV. The sphere's plasmon needs ε₁ near −3.5 and a small ε₂.", "From 4.59 eV to 6.43 eV, ε₁ is negative for one polarisation and positive for another, and that is the widest of several such stretches. But to count as hyperbolic it has to be larger in size than ε₂ in both, and no such range is 0.05 eV wide. Within that stretch it comes nearest at 5.32 eV, where ε is −0.64 + 5.9i at 50° from c and 0.68 + 6.5i at 35° from a."]}, "run_times": {"this_property": ["r²SCAN single point with independent-particle optics (9 atoms, 384 k-points, 155 bands, k·p interpolation between the k-points): 4.7 min on 4 vCPUs (AMD EPYC)."]}}